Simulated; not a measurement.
{"formula": "Na2Ba2SrAl4F20", "space_group": "P2_1/c", "property": "band gap", "method": {"name": "HSE06, without phonons or spin–orbit coupling, but for the values that name the coupling", "program": "dft"}, "structure": {"cell": {"a": 5.233, "b": 20.233, "c": 8.735, "beta": 126.23}, "sites": [["Na", "4e", 0.2291, 0.0901, 0.7338], ["Ba", "4e", 0.0264, 0.2223, 0.0071], ["Sr", "2a", 0, 0, 0], ["Al", "4e", 0.2983, 0.6012, 0.2851], ["Al", "4e", 0.4787, 0.6374, 0.961], ["F", "4e", 0.0983, 0.6762, 0.8404], ["F", "4e", 0.121, 0.0995, 0.423], ["F", "4e", 0.184, 0.6043, 0.4421], ["F", "4e", 0.3088, 0.6891, 0.2791], ["F", "4e", 0.3082, 0.5136, 0.2998], ["F", "4e", 0.2888, 0.1021, 0.0153], ["F", "4e", 0.3119, 0.5672, 0.8066], ["F", "4e", 0.3413, 0.2067, 0.3827], ["F", "4e", 0.42, 0.5959, 0.1247], ["F", "4e", 0.4605, 0.1775, 0.6996]], "relaxed_in": "r²SCAN", "starting_structure": "a calculated one from the Materials Project"}, "values": {"band_gap_eV": 9.65, "gap_type": "direct", "valence_top_at": "Γ", "conduction_bottom_at": "Γ", "least_direct_gap_eV": 9.65, "band_gap_with_spin_orbit_eV": 9.64}, "ground_state": {"method": "r²SCAN", "program": "dft", "energy_above_hull_meV_per_atom": 1, "band_gap_eV": 8.29, "magnetic_order": "none"}, "notes_on_the_results": {"notes": ["The gap with spin–orbit coupling is HSE06's, less the 0.01 eV that the coupling takes from the gap in r²SCAN on this structure."], "on_the_method": {"known_error": "In our tests on 19 halides to which it gave over 6 eV, HSE06 was 2 eV narrower than the measured gap on average."}}, "run_times": {"this_property": ["HSE06 single point with band energies (58 atoms, 12 k-points, bands at 6 k-points): 46 s on 32 vCPUs (AMD EPYC).", "r²SCAN+SOC single point with band energies (58 atoms, 16 k-points, with a search for the band edges over many further k-points): 59 s on 16 vCPUs (AMD EPYC).", "Together these used 40 vCPU-minutes.", "Of these, the runs added for a study of the band edges with spin–orbit coupling (methods run: r²SCAN+SOC) used 16 vCPU-minutes.", "A calculation may also rest on runs that weren't added for it."]}}